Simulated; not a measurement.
{"formula": "La4Ir2Sn3Ge2", "space_group": "C2/m", "property": "orbital make-up of the electronic states", "method": {"name": "r²SCAN, with Löwdin's projections of the states", "program": "our DFT code", "known_error": "In our tests on 61 crystals, our DFT code and VASP agreed within 0.05 eV on a centre and 1 point on a share nine times in ten, but another choice of orbitals often changes a share by 10 to 60% of itself, and typically moves a centre by 0.1 eV, or by 0.3 for an early metal's d and 0.7 for a metal's p."}, "notes": ["Our DFT code projects the states on free atoms' orbitals, made orthogonal by Löwdin's method, and our own script averages over energy, so counts and shares are approximate.", "A shell's centre is the mean energy of the middle 80% of its filled states, over all its element's atoms, and its marks are the means around their 10% and 90% points. Its count includes its share of the bonds, so a formally empty shell has one too.", "Energies are from the Fermi level, and states are counted down to −12 eV, or −17 for La 5d, Sn 5s, Sn 5p, Ge 4s and Ge 4p. A shell may have gaps between its marks, so its centre is a mean and needn't be a level. Weight in a distant band can pull a mark far out, and the centre too.", "Densities of states are of both spins, and are converged to about 5%, except beside narrow peaks and in dips. Those at the Fermi level are averaged over about 0.1 eV, so beside a steep edge they take in its tail.", "The rest of the states lies in shells that aren't named, such as most elements' outer s, or in no orbital, as between the atoms. Most metals' empty p shells aren't projected on, so their neighbours' counts and shares take in part of that weight.", "The d shell of La is wide enough to take in part of the neighbours' states, so its weight in the filled states and at the Fermi level can be too high.", "The f shell of La is empty in the free atom, so its count is mixed in from other states, and its weight in the filled states and at the Fermi level depends much on the projection.", "These states are calculated without spin–orbit coupling, which would split Ir 5d and Sn 5p."], "values": {"filled_shells": {"La 5d": {"electrons_per_atom": 2.2, "centre_eV": -2.18, "lower_mark_eV": -7.0, "upper_mark_eV": -0.4}, "La 4f": {"electrons_per_atom": 0.2, "centre_eV": -1.6, "lower_mark_eV": -4.7, "upper_mark_eV": -0.2}, "Ir 5d": {"electrons_per_atom": 8.0, "centre_eV": -2.67, "lower_mark_eV": -4.5, "upper_mark_eV": -0.9}, "Sn 5s": {"electrons_per_atom": 1.4, "centre_eV": -7.43, "lower_mark_eV": -8.5, "upper_mark_eV": -4.4}, "Sn 5p": {"electrons_per_atom": 2.7, "centre_eV": -2.19, "lower_mark_eV": -4.8, "upper_mark_eV": -0.6}, "Ge 4s": {"electrons_per_atom": 1.4, "centre_eV": -8.68, "lower_mark_eV": -10.0, "upper_mark_eV": -4.3}, "Ge 4p": {"electrons_per_atom": 2.7, "centre_eV": -2.9, "lower_mark_eV": -5.8, "upper_mark_eV": -0.6}}, "states_at_the_fermi_level_per_eV_per_atom": 0.6, "mean_states_per_eV_per_atom_in_ranges_from_the_fermi_level": {"−1.5 to 0 eV": 0.78, "−0.3 to 0 eV": 0.58, "0 to 0.3 eV": 0.61, "0 to 1.5 eV": 0.55}, "shares_at_the_fermi_level_percent": {"La 5d": 39, "Ir 5d": 21, "Sn 5p": 19, "Ge 4p": 8, "La 4f": 5, "Ge 4s": 2, "Sn 5s": 1, "the rest": 5}, "states_at_the_fermi_level_per_eV_per_atom_of_its_element": {"La 5d": 0.64, "La 4f": 0.081, "Ir 5d": 0.69, "Sn 5s": 0.03, "Sn 5p": 0.41, "Ge 4s": 0.06, "Ge 4p": 0.28}}, "structure": {"cell": {"a": 14.42, "b": 4.578, "c": 10.89, "beta": 128.1}, "sites": [["La", "4i", 0.0696, 0, 0.738], ["La", "4i", 0.3321, 0, 0.7221], ["Ir", "4i", 0.2295, 0, 0.1304], ["Sn", "2a", 0, 0, 0], ["Sn", "4i", 0.3783, 0, 0.4494], ["Ge", "4i", 0.3422, 0, 0.0184]], "relaxed_in": "r²SCAN", "starting_structure": "a calculated one, made by putting other elements into a structure from the Materials Project or the Crystallography Open Database and relaxing it with the learned potential PET-OMat"}, "ground_state": {"method": "r²SCAN", "program": "our DFT code", "energy_above_hull_meV_per_atom": 54, "magnetic_order": "none"}, "notes_on_the_results": {"notes": ["Within 1.5 eV of the Fermi level the density of states, per eV and atom and averaged over about 0.1 eV, is highest (1.01) at −1.10 eV. It stays above half of that from −1.88 to +0.33 eV, which reaches beyond those 1.5 eV. Within 1.5 eV of the Fermi level it is lowest (0.37) at +0.55 eV."]}, "run_times": {"this_property": ["Our DFT code, r²SCAN single point with density of states (11 atoms, 9×9×9 k-mesh, 16×16×16 k-mesh for the density of states): 4.4 min on 16 vCPUs (AMD EPYC)."]}}